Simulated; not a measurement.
{"series": "P on Cd's site in different crystals", "what_changes": "the host, in order of its band gap", "about": "These values are gathered from the members' own records, and the series may have further members that aren't given here. A pair of members is compared in the methods that have both. The methods disagree on it if two put it in opposite orders, each by more than any stated margin, and it's otherwise too close to tell if one is within that margin. Signs are counted likewise. A percentage is null where the mean size is within the margin. Agreement between methods doesn't show that they're right.", "quantities": [{"quantity": "the donor level, at which it stops being positive, in eV below the conduction-band bottom", "methods_and_checks": ["Each member is one guest atom in a supercell at one k-point, corrected for the cell's size, and usually by a larger cell in r²SCAN, which in narrow gaps has four. With VASP its structures were searched for in PBEsol and relaxed in r²SCAN, with rVV10 where that is named. The hybrids HSE06 and DD-RSH-CAM, in our DFT code, start mainly from those and from each other's, and r²SCAN's levels are set against HSE06's band edges, so the three aren't independent. Spin–orbit coupling is left out. Where an element has several sites, members may be on different ones. A value that isn't settled is left out, and the members' own records have further doubts. On 104 measured levels r²SCAN was 14% of the gap off on average, which passed our mark. It missed on 3d metals on a site and in Ge. On 105 measured levels HSE06 was 13% of the gap off on average, which passed our mark. It missed on 3d metals on a site, on interstitials and in Ge. On 98 measured levels DD-RSH-CAM was 16% of the gap off on average, which passed our mark. It missed on 3d metals on a site, on interstitials, in Ge, on single acceptors, on interstitial hydrogen and on 3d metals. The tests of the method as it's run here weren't blind: the calculation, and our rules for which values count, were refined after results on those cases had been seen, though nothing was fitted to them. In earlier blind tests against measurement, all three passed our mark on hydrogen and missed it on single donors, and r²SCAN passed it on 3d metals and missed it on single acceptors. A level in the gap is never negative, so the tally of signs says nothing here."], "members": [{"member": "CdSe (P6_3mc)", "note": "A hydrogen-like model gives it in HSE06.", "r²SCAN+rVV10": 0.1, "HSE06": 0.02, "DD-RSH-CAM": 0.22}, {"member": "CdTe (F-43m)", "note": "It rests on a trapped carrier's orbital in r²SCAN+rVV10.", "r²SCAN+rVV10": 0.55, "HSE06": 0.42, "DD-RSH-CAM": 0.63}, {"member": "CdS (F-43m)", "note": "None is counted, though there may be one, in r²SCAN. It isn't settled in HSE06 and DD-RSH-CAM."}, {"member": "CdS (P6_3mc)", "note": "None is counted, though there may be one, in r²SCAN+rVV10. It isn't settled in HSE06 and DD-RSH-CAM."}, {"member": "Mg3CdTe4 (P-43m)", "r²SCAN+rVV10": 1.24, "HSE06": 1.24, "DD-RSH-CAM": 1.56}], "agreement": {"margin": 0.05, "all methods": {"on_each_member's_sign": {"agree": 2, "disagree": 0, "too_close_to_tell": 1}, "on_each_pair's_order": {"agree": 3, "disagree": 0}}, "HSE06 against r²SCAN+rVV10": {"on_each_member's_sign": {"agree": 2, "disagree": 0, "too_close_to_tell": 1}, "on_each_pair's_order": {"agree": 3, "disagree": 0}, "mean_difference": -0.07, "mean_absolute_difference_as_percent_of_the_mean_size": 11.1, "mean_absolute_difference_in_changes_between_members_as_percent_of_their_mean_size": 11.4}, "DD-RSH-CAM against r²SCAN+rVV10": {"on_each_member's_sign": {"agree": 3, "disagree": 0}, "on_each_pair's_order": {"agree": 3, "disagree": 0}, "mean_difference": 0.173, "mean_absolute_difference_as_percent_of_the_mean_size": 27.5, "mean_absolute_difference_in_changes_between_members_as_percent_of_their_mean_size": 21.1}}}, {"quantity": "the acceptor level, at which it turns negative, in eV above the valence-band top", "methods_and_checks": ["Each member is one guest atom in a supercell at one k-point, corrected for the cell's size, and usually by a larger cell in r²SCAN, which in narrow gaps has four. With VASP its structures were searched for in PBEsol and relaxed in r²SCAN, with rVV10 where that is named. The hybrids HSE06 and DD-RSH-CAM, in our DFT code, start mainly from those and from each other's, and r²SCAN's levels are set against HSE06's band edges, so the three aren't independent. Spin–orbit coupling is left out. Where an element has several sites, members may be on different ones. A value that isn't settled is left out, and the members' own records have further doubts. On 104 measured levels r²SCAN was 14% of the gap off on average, which passed our mark. It missed on 3d metals on a site and in Ge. On 105 measured levels HSE06 was 13% of the gap off on average, which passed our mark. It missed on 3d metals on a site, on interstitials and in Ge. On 98 measured levels DD-RSH-CAM was 16% of the gap off on average, which passed our mark. It missed on 3d metals on a site, on interstitials, in Ge, on single acceptors, on interstitial hydrogen and on 3d metals. The tests of the method as it's run here weren't blind: the calculation, and our rules for which values count, were refined after results on those cases had been seen, though nothing was fitted to them. In earlier blind tests against measurement, all three passed our mark on hydrogen and missed it on single donors, and r²SCAN passed it on 3d metals and missed it on single acceptors. A level in the gap is never negative, so the tally of signs says nothing here."], "members": [{"member": "CdSe (P6_3mc)", "note": "None was found in r²SCAN+rVV10. None is counted, though there may be one, in HSE06 and DD-RSH-CAM."}, {"member": "CdTe (F-43m)", "note": "None is counted, though there may be one, in r²SCAN+rVV10 and HSE06.", "DD-RSH-CAM": 1.79}, {"member": "CdS (F-43m)", "note": "None is counted, though there may be one, in r²SCAN. It isn't settled in HSE06 and DD-RSH-CAM."}, {"member": "CdS (P6_3mc)", "note": "None is counted, though there may be one, in r²SCAN+rVV10. It isn't settled in HSE06 and DD-RSH-CAM."}, {"member": "Mg3CdTe4 (P-43m)", "r²SCAN+rVV10": 1.56, "HSE06": 1.52, "DD-RSH-CAM": 1.89}]}, {"quantity": "formation energy from the elements at 0 K, with the Fermi level in mid-gap, in eV", "methods_and_checks": ["The guest comes from its element at 0 K, and any atom that it replaces returns to its own, so no compound limits their chemical potentials. The Fermi level is in the middle of HSE06's gap, and each method has its own lowest charge there. The elements have r²SCAN's structures and magnetic orders in each method, but for weak moments and moves worth under 0.05 eV, and any change that r²SCAN found in a larger supercell is added in each. Unless it's noted otherwise, the r²SCAN and rev-vdW-DF2 values are VASP's, shifted by our DFT code's difference from it on single points in r²SCAN. The HSE06 value comes from the same code and supercells as its levels, with no dispersion forces. The rev-vdW-DF2 value comes from single points in VASP on r²SCAN's structures and spins, at each charge within 0.5 eV of the lowest in r²SCAN. HSE06's and rev-vdW-DF2's formation energies haven't been checked against measurements."], "members": [{"member": "CdSe (P6_3mc)", "r²SCAN+rVV10": 2.83, "HSE06": 2.88, "rev-vdW-DF2": 2.28}, {"member": "CdTe (F-43m)", "r²SCAN+rVV10": 2.91, "HSE06": 3.08, "rev-vdW-DF2": 2.4}, {"member": "CdS (F-43m)", "r²SCAN": 2.88, "rev-vdW-DF2": 2.33}, {"member": "CdS (P6_3mc)", "r²SCAN+rVV10": 2.93, "rev-vdW-DF2": 2.44}, {"member": "Mg3CdTe4 (P-43m)", "r²SCAN+rVV10": 3.13, "HSE06": 3.31, "rev-vdW-DF2": 2.62}], "agreement": {"margin": 0.1, "all methods": {"on_each_member's_sign": {"agree": 5, "disagree": 0}, "on_each_pair's_order": {"agree": 3, "disagree": 0, "too_close_to_tell": 3}}, "r²SCAN+rVV10 against rev-vdW-DF2": {"on_each_member's_sign": {"agree": 4, "disagree": 0}, "on_each_pair's_order": {"agree": 3, "disagree": 0, "too_close_to_tell": 3}, "mean_difference": 0.515, "mean_absolute_difference_as_percent_of_the_mean_size": 21.1, "mean_absolute_difference_in_changes_between_members_as_percent_of_their_mean_size": 17.0}, "HSE06 against rev-vdW-DF2": {"on_each_member's_sign": {"agree": 3, "disagree": 0}, "on_each_pair's_order": {"agree": 3, "disagree": 0}, "mean_difference": 0.657, "mean_absolute_difference_as_percent_of_the_mean_size": 27.0, "mean_absolute_difference_in_changes_between_members_as_percent_of_their_mean_size": 26.5}}}]}